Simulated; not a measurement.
{"material": "amorphous Al₀.₇Ta₀.₃O₁.₈ on SiGe₃", "family": "amorphous insulators on silicon, germanium and other cubic channels", "design": {"channel": "SiGe3", "host": "Al", "guest": "Ta", "share": 0.3, "nitrogen": 0}, "what": "one periodic stack of amorphous Al₀.₇Ta₀.₃O₁.₈ and SiGe₃(001), with two interfaces", "formula": "Al35Ta15Ge64O106Si24", "method": "A stack is periodic, with two abrupt interfaces on SiGe₃(001), and has no native oxide, interlayer, hydrogen or fixed charge. The insulator has just enough extra anions to take the electrons of the faces' cut bonds. The channel is an unstrained, ordered cell of eight atoms, and not a random alloy. The insulator was melted and quenched between the faces by the learned potential PET-MAD, with every mass set to 25 u, under restraints that keep the channel whole, its back bonds free of anions, the anions apart and the film unpolarised. Then r²SCAN relaxed it for up to about eight steps at one k-point, with the channel's inner planes held, and lined up the two sides by the potentials at their atoms. The insulator's edges are medians over 6 cells of the glass alone, which PET-MAD quenched and r²SCAN relaxed. They are from PBE0 with 1/ε∞ of exact exchange, in one snapshot of PET-MAD's zero-point and 300 K vibrations. The channel's edges are HSE06's at r²SCAN's lattice, with the valence edge raised as spin–orbit coupling raises r²SCAN's. The code is our DFT code, but for the channel's lattice and spin–orbit shift and the glass's ε∞, which are VASP's.", "check_against_measurements": {"summary": "This method failed its check, against internal photoemission from one group on 12 channels and photoemission from seven groups on silicon. Between channels, a change in the insulator's conduction edge over the channel's valence edge was 0.68 eV off (root mean square), where 0.5 was allowed and predicting no change gives 0.70. A change of insulator was 0.69 eV off for electrons, against 0.64, and 0.87 for holes, against 0.92. Without silica, both were about twice as far off as predicting no change. Against internal photoemission, the conduction edges of insulators other than silica lay 0.5 eV too low on silicon, on average, and 0.5 eV too high on germanium. Barriers for holes were 0.7 eV too high on average, and Al₂O₃'s and HfO₂'s on silicon 0.9 to 2.3 eV too high. Nine of the alloy channels weren't compared, SiGe among them. The channel's gap, which the barrier for electrons subtracts, is unchecked, as are the density, the permittivity and the bonds.", "properties": {}}, "caveats": ["The potential feels no long-range field, and it sets where the ions near the interface end up, and so the interface's dipole. Melting eight pairs again in r²SCAN moved their mean barriers by up to 0.7 eV, and the standard errors leave that out.", "A stack has a gap if r²SCAN gives it over 0.3 eV at its one k-point. The others are averaged in, and the mean is unsound if they are the majority.", "By our own rule, a cell is partly crystallised if its cations' strongest Bragg peak is over half a perfect crystal's. Glassy ones have 0.15 to 0.4 of it, and some lie between.", "The hybrid's gaps of these glasses can miss those of real films by about 2 eV either way. Silica's is 9.9 eV against a measured 8.9 (Afanas'ev and Stesmans, 2000)."], "this_stack": {"electron_barrier_ev": 2.284, "hole_barrier_ev": 3.542, "r2scan_gap_at_one_k_point_ev": 1.247}, "mean_of_all_stacks": {"electron_barrier_ev": 2.256, "hole_barrier_ev": 3.57, "percent_with_a_gap": 90.0}, "partly_crystallised": false, "strongest_bragg_peak_of_the_cations": 0.142, "mean_atom_of_the_channel_faces": {"bonds_to_insulator_anions": 2.0, "bonds_to_insulator_cations": 0.125, "bonds_along_the_face": 0.0, "share_with_under_four_bonds": 0.0}, "largest_force_left_ev_angstrom": 0.124, "quench_ps": 14.1, "structure_from_learned_potential": {"lattice_angstrom": [[11.229, 0.0, 0.0], [0.0, 11.229, 0.0], [0.0, 0.0, 33.149]], "sites_fractional": [["Ge", 0.9698, 0.9737, 0.4322], ["Ge", 0.2563, 0.278, 0.4199], ["Ge", 0.9825, 0.4776, 0.4212], ["Ge", 0.2803, 0.7772, 0.4234], ["Ge", 0.4923, 0.9831, 0.4194], ["Ge", 0.7513, 0.2662, 0.4182], ["Ge", 0.4745, 0.491, 0.4189], ["Ge", 0.7456, 0.7702, 0.4208], ["Ge", 0.3658, 0.1225, 0.3827], ["Ge", 0.368, 0.6318, 0.377], ["Ge", 0.8732, 0.1153, 0.3837], ["Ge", 0.8657, 0.6244, 0.3832], ["Si", 0.1201, 0.378, 0.3759], ["Si", 0.1239, 0.8817, 0.3866], ["Si", 0.6207, 0.3849, 0.3782], ["Si", 0.6232, 0.8786, 0.3749], ["Si", 0.2433, 0.9985, 0.3409], ["Si", 0.246, 0.5016, 0.3373], ["Si", 0.7495, 0.0016, 0.338], ["Si", 0.7496, 0.5016, 0.3387], ["Ge", 0.9966, 0.2449, 0.3391], ["Ge", 0.0022, 0.7509, 0.3426], ["Ge", 0.4968, 0.2484, 0.3402], ["Ge", 0.5015, 0.7493, 0.3367], ["Ge", 0.1264, 0.1236, 0.2964], ["Ge", 0.3736, 0.3764, 0.2964], ["Ge", 0.1264, 0.6236, 0.2964], ["Ge", 0.3736, 0.8764, 0.2964], ["Ge", 0.6264, 0.1236, 0.2964], ["Ge", 0.8736, 0.3764, 0.2964], ["Ge", 0.6264, 0.6236, 0.2964], ["Ge", 0.8736, 0.8764, 0.2964], ["Ge", 0.0014, 0.9986, 0.2531], ["Ge", 0.2486, 0.2514, 0.2531], ["Ge", 0.0014, 0.4986, 0.2531], ["Ge", 0.2486, 0.7514, 0.2531], ["Ge", 0.5014, 0.9986, 0.2531], ["Ge", 0.7486, 0.2514, 0.2531], ["Ge", 0.5014, 0.4986, 0.2531], ["Ge", 0.7486, 0.7514, 0.2531], ["Ge", 0.3736, 0.1236, 0.2108], ["Ge", 0.3736, 0.6236, 0.2108], ["Ge", 0.8736, 0.1236, 0.2108], ["Ge", 0.8736, 0.6236, 0.2108], ["Si", 0.1264, 0.3764, 0.2108], ["Si", 0.1264, 0.8764, 0.2108], ["Si", 0.6264, 0.3764, 0.2108], ["Si", 0.6264, 0.8764, 0.2108], ["Si", 0.2486, 0.9986, 0.1694], ["Si", 0.2486, 0.4986, 0.1694], ["Si", 0.7486, 0.9986, 0.1694], ["Si", 0.7486, 0.4986, 0.1694], ["Ge", 0.0014, 0.2514, 0.1694], ["Ge", 0.0014, 0.7514, 0.1694], ["Ge", 0.5014, 0.2514, 0.1694], ["Ge", 0.5014, 0.7514, 0.1694], ["Ge", 0.1264, 0.1236, 0.127], ["Ge", 0.3736, 0.3764, 0.127], ["Ge", 0.1264, 0.6236, 0.127], ["Ge", 0.3736, 0.8764, 0.127], ["Ge", 0.6264, 0.1236, 0.127], ["Ge", 0.8736, 0.3764, 0.127], ["Ge", 0.6264, 0.6236, 0.127], ["Ge", 0.8736, 0.8764, 0.127], ["Ge", 0.0093, 0.9967, 0.0845], ["Ge", 0.251, 0.2493, 0.0822], ["Ge", 0.0087, 0.4985, 0.0841], ["Ge", 0.2512, 0.7483, 0.0838], ["Ge", 0.4999, 0.0042, 0.0815], ["Ge", 0.752, 0.2455, 0.0837], ["Ge", 0.5055, 0.4985, 0.0822], ["Ge", 0.7465, 0.7522, 0.0821], ["Ge", 0.365, 0.119, 0.036], ["Ge", 0.3823, 0.6324, 0.0408], ["Ge", 0.8909, 0.127, 0.0434], ["Ge", 0.8795, 0.6201, 0.0432], ["Si", 0.1399, 0.3856, 0.0409], ["Si", 0.1373, 0.8785, 0.0419], ["Si", 0.633, 0.3703, 0.0409], ["Si", 0.6314, 0.8889, 0.0393], ["Si", 0.2632, 0.9708, 0.9927], ["Si", 0.2721, 0.5013, 0.9991], ["Si", 0.785, 0.9915, 0.0028], ["Si", 0.7874, 0.4675, 0.005], ["Ge", 0.0039, 0.2701, 0.0002], ["Ge", 0.9852, 0.7754, 0.0035], ["Ge", 0.4825, 0.269, 0.9969], ["Ge", 0.4867, 0.7801, 0.9976], ["O", 0.8713, 0.8816, 0.9893], ["Ta", 0.4124, 0.144, 0.5674], ["O", 0.4733, 0.3279, 0.7552], ["O", 0.2962, 0.8009, 0.5769], ["Al", 0.5862, 0.7118, 0.7322], ["Al", 0.8432, 0.6529, 0.6904], ["O", 0.5149, 0.1627, 0.5249], ["O", 0.2723, 0.4902, 0.5155], ["O", 0.2121, 0.5657, 0.961], ["O", 0.4511, 0.708, 0.5193], ["O", 0.6796, 0.6786, 0.6874], ["Ta", 0.9746, 0.3355, 0.88], ["O", 0.6325, 0.3355, 0.6853], ["O", 0.997, 0.9699, 0.7383], ["O", 0.6052, 0.5615, 0.7523], ["Al", 0.8554, 0.129, 0.6142], ["O", 0.7929, 0.0253, 0.809], ["Al", 0.4349, 0.3937, 0.928], ["Al", 0.7833, 0.3826, 0.4898], ["Al", 0.786, 0.3727, 0.7023], ["O", 0.2489, 0.6884, 0.4648], ["Al", 0.8106, 0.7053, 0.8621], ["O", 0.6805, 0.7676, 0.8339], ["O", 0.1827, 0.0205, 0.9574], ["Ta", 0.9646, 0.121, 0.7075], ["O", 0.1227, 0.7945, 0.7118], ["Al", 0.3489, 0.5527, 0.8533], ["O", 0.464, 0.7768, 0.7071], ["O", 0.0325, 0.7643, 0.9518], ["O", 0.1212, 0.8627, 0.8713], ["Al", 0.6337, 0.6044, 0.9372], ["Al", 0.2592, 0.1085, 0.6667], ["O", 0.9957, 0.3739, 0.6151], ["O", 0.3773, 0.3739, 0.4315], ["O", 0.494, 0.2571, 0.944], ["O", 0.866, 0.8577, 0.4382], ["Al", 0.7312, 0.8809, 0.8001], ["Al", 0.7489, 0.5333, 0.7792], ["O", 0.2716, 0.6931, 0.667], ["O", 0.8838, 0.8448, 0.793], ["O", 0.0913, 0.9781, 0.8052], ["O", 0.0777, 0.2136, 0.8763], ["O", 0.6939, 0.2631, 0.4701], ["O", 0.5419, 0.7171, 0.9531], ["Al", 0.445, 0.1763, 0.7793], ["O", 0.8536, 0.6326, 0.7431], ["O", 0.8304, 0.4956, 0.6732], ["O", 0.3242, 0.2803, 0.5635], ["O", 0.9664, 0.0291, 0.9141], ["Al", 0.8201, 0.1132, 0.9196], ["O", 0.6607, 0.9641, 0.6662], ["Ta", 0.3051, 0.8253, 0.7066], ["O", 0.2691, 0.8737, 0.7599], ["O", 0.3729, 0.489, 0.6994], ["O", 0.7264, 0.5455, 0.9713], ["O", 0.8819, 0.5684, 0.5877], ["O", 0.8864, 0.3758, 0.9881], ["O", 0.8483, 0.2625, 0.9069], ["Ta", 0.5037, 0.805, 0.8297], ["Al", 0.512, 0.4634, 0.7838], ["O", 0.9527, 0.1698, 0.7699], ["Ta", 0.9042, 0.004, 0.5353], ["O", 0.0512, 0.502, 0.4671], ["Ta", 0.2405, 0.0036, 0.8339], ["Ta", 0.3581, 0.5678, 0.6455], ["O", 0.7693, 0.0878, 0.5177], ["Al", 0.6368, 0.1275, 0.4948], ["O", 0.6347, 0.474, 0.819], ["O", 0.12, 0.1372, 0.6882], ["O", 0.7962, 0.3955, 0.7563], ["O", 0.9437, 0.1644, 0.5712], ["O", 0.8842, 0.8085, 0.6735], ["O", 0.8621, 0.3744, 0.4412], ["O", 0.7163, 0.6146, 0.8914], ["O", 0.0734, 0.96, 0.5545], ["O", 0.5685, 0.8948, 0.556], ["O", 0.2672, 0.0811, 0.6131], ["Al", 0.1146, 0.116, 0.9197], ["Al", 0.2453, 0.4137, 0.5629], ["Al", 0.873, 0.2929, 0.7897], ["O", 0.3605, 0.2217, 0.6828], ["Ta", 0.6435, 0.9993, 0.7198], ["O", 0.8335, 0.8561, 0.5333], ["O", 0.0497, 0.4643, 0.9047], ["O", 0.4829, 0.5542, 0.4685], ["O", 0.5173, 0.093, 0.7403], ["Al", 0.1485, 0.4082, 0.4923], ["O", 0.2333, 0.0727, 0.8827], ["O", 0.8244, 0.8399, 0.8943], ["O", 0.3783, 0.411, 0.98], ["O", 0.7583, 0.2454, 0.8212], ["O", 0.2127, 0.6236, 0.8663], ["O", 0.6969, 0.0864, 0.8882], ["O", 0.1117, 0.867, 0.6308], ["Al", 0.603, 0.5428, 0.8643], ["Ta", 0.6175, 0.3318, 0.6158], ["O", 0.8371, 0.6107, 0.8166], ["O", 0.4893, 0.7433, 0.7811], ["O", 0.5844, 0.9578, 0.8174], ["O", 0.9817, 0.0205, 0.4824], ["O", 0.3816, 0.4899, 0.8085], ["O", 0.7598, 0.2497, 0.6228], ["O", 0.2646, 0.5069, 0.604], ["O", 0.4669, 0.4065, 0.6385], ["Al", 0.0413, 0.7763, 0.6669], ["O", 0.7196, 0.7813, 0.6148], ["Al", 0.3504, 0.6122, 0.4947], ["O", 0.3142, 0.1092, 0.7983], ["O", 0.371, 0.881, 0.9799], ["O", 0.1817, 0.2779, 0.4659], ["Al", 0.9398, 0.0137, 0.7873], ["O", 0.3897, 0.8806, 0.4419], ["O", 0.6741, 0.6701, 0.5464], ["O", 0.0002, 0.6264, 0.6616], ["O", 0.6688, 0.5181, 0.615], ["O", 0.5519, 0.4842, 0.9116], ["O", 0.5912, 0.048, 0.4529], ["O", 0.4789, 0.6489, 0.8596], ["O", 0.7052, 0.5127, 0.4991], ["O", 0.348, 0.9935, 0.5482], ["O", 0.3549, 0.878, 0.8419], ["O", 0.4836, 0.6563, 0.6269], ["Al", 0.9263, 0.6983, 0.784], ["Ta", 0.1995, 0.9328, 0.5888], ["Al", 0.4264, 0.8431, 0.5485], ["Al", 0.186, 0.5283, 0.9111], ["O", 0.3145, 0.968, 0.6809], ["O", 0.86, 0.3855, 0.5357], ["Al", 0.7039, 0.826, 0.5633], ["O", 0.6553, 0.7347, 0.4607], ["O", 0.3225, 0.4513, 0.8957], ["O", 0.5217, 0.1959, 0.8242], ["Ta", 0.6651, 0.1191, 0.8357], ["Al", 0.6364, 0.6645, 0.6367], ["O", 0.953, 0.3749, 0.8257], ["Al", 0.1098, 0.8676, 0.7602], ["Ta", 0.4591, 0.3453, 0.6954], ["O", 0.9718, 0.7012, 0.8707], ["O", 0.9009, 0.2706, 0.6972], ["Ta", 0.747, 0.5197, 0.5613], ["O", 0.7546, 0.0742, 0.9651], ["O", 0.898, 0.0519, 0.659], ["O", 0.6712, 0.851, 0.7489], ["Ta", 0.9834, 0.8546, 0.907], ["O", 0.7769, 0.0812, 0.7282], ["O", 0.1065, 0.3653, 0.5417], ["O", 0.0813, 0.7291, 0.7927], ["Al", 0.9761, 0.3196, 0.5672], ["Al", 0.7942, 0.9049, 0.6422], ["O", 0.0648, 0.2313, 0.9537], ["Al", 0.9433, 0.5053, 0.634], ["O", 0.5233, 0.1901, 0.6084], ["Al", 0.5977, 0.6423, 0.4974], ["Al", 0.1077, 0.7236, 0.8458], ["O", 0.6388, 0.373, 0.5619], ["O", 0.8122, 0.9871, 0.5945]]}, "structure_after_r2scan": {"lattice_angstrom": [[11.229, 0.0, 0.0], [0.0, 11.229, 0.0], [0.0, 0.0, 33.149]], "sites_fractional": [["Ge", 0.9682, 0.9694, 0.43], ["Ge", 0.2544, 0.2767, 0.4195], ["Ge", 0.9818, 0.4762, 0.4211], ["Ge", 0.2797, 0.7725, 0.4236], ["Ge", 0.4894, 0.9781, 0.419], ["Ge", 0.7513, 0.2641, 0.4171], ["Ge", 0.4731, 0.4859, 0.419], ["Ge", 0.7448, 0.7677, 0.421], ["Ge", 0.3647, 0.1208, 0.3835], ["Ge", 0.3691, 0.6293, 0.3774], ["Ge", 0.8713, 0.1134, 0.3835], ["Ge", 0.8645, 0.6226, 0.3838], ["Si", 0.12, 0.3777, 0.376], ["Si", 0.1244, 0.878, 0.3868], ["Si", 0.6202, 0.3827, 0.3784], ["Si", 0.6224, 0.8759, 0.3754], ["Si", 0.2431, 0.9974, 0.3407], ["Si", 0.246, 0.5013, 0.3371], ["Si", 0.7475, 0.9996, 0.3377], ["Si", 0.7493, 0.5005, 0.3384], ["Ge", 0.996, 0.2447, 0.3388], ["Ge", 0.0011, 0.7496, 0.3423], ["Ge", 0.4952, 0.2469, 0.34], ["Ge", 0.5011, 0.748, 0.3363], ["Ge", 0.1264, 0.1236, 0.2964], ["Ge", 0.3736, 0.3764, 0.2964], ["Ge", 0.1264, 0.6236, 0.2964], ["Ge", 0.3736, 0.8764, 0.2964], ["Ge", 0.6264, 0.1236, 0.2964], ["Ge", 0.8736, 0.3764, 0.2964], ["Ge", 0.6264, 0.6236, 0.2964], ["Ge", 0.8736, 0.8764, 0.2964], ["Ge", 0.0014, 0.9986, 0.2531], ["Ge", 0.2486, 0.2514, 0.2531], ["Ge", 0.0014, 0.4986, 0.2531], ["Ge", 0.2486, 0.7514, 0.2531], ["Ge", 0.5014, 0.9986, 0.2531], ["Ge", 0.7486, 0.2514, 0.2531], ["Ge", 0.5014, 0.4986, 0.2531], ["Ge", 0.7486, 0.7514, 0.2531], ["Ge", 0.3736, 0.1236, 0.2108], ["Ge", 0.3736, 0.6236, 0.2108], ["Ge", 0.8736, 0.1236, 0.2108], ["Ge", 0.8736, 0.6236, 0.2108], ["Si", 0.1264, 0.3764, 0.2108], ["Si", 0.1264, 0.8764, 0.2108], ["Si", 0.6264, 0.3764, 0.2108], ["Si", 0.6264, 0.8764, 0.2108], ["Si", 0.2486, 0.9986, 0.1694], ["Si", 0.2486, 0.4986, 0.1694], ["Si", 0.7486, 0.9986, 0.1694], ["Si", 0.7486, 0.4986, 0.1694], ["Ge", 0.0014, 0.2514, 0.1694], ["Ge", 0.0014, 0.7514, 0.1694], ["Ge", 0.5014, 0.2514, 0.1694], ["Ge", 0.5014, 0.7514, 0.1694], ["Ge", 0.1264, 0.1236, 0.127], ["Ge", 0.3736, 0.3764, 0.127], ["Ge", 0.1264, 0.6236, 0.127], ["Ge", 0.3736, 0.8764, 0.127], ["Ge", 0.6264, 0.1236, 0.127], ["Ge", 0.8736, 0.3764, 0.127], ["Ge", 0.6264, 0.6236, 0.127], ["Ge", 0.8736, 0.8764, 0.127], ["Ge", 0.0078, 0.9971, 0.0849], ["Ge", 0.2504, 0.2488, 0.0828], ["Ge", 0.0075, 0.4987, 0.0845], ["Ge", 0.2505, 0.7483, 0.0844], ["Ge", 0.4995, 0.0027, 0.082], ["Ge", 0.7511, 0.2456, 0.0844], ["Ge", 0.504, 0.4982, 0.0828], ["Ge", 0.7467, 0.7516, 0.0825], ["Ge", 0.363, 0.1168, 0.0367], ["Ge", 0.3786, 0.6297, 0.0411], ["Ge", 0.8864, 0.1252, 0.0438], ["Ge", 0.8773, 0.6184, 0.043], ["Si", 0.136, 0.3819, 0.0415], ["Si", 0.1344, 0.8766, 0.0423], ["Si", 0.6316, 0.3704, 0.0416], ["Si", 0.6285, 0.8849, 0.0395], ["Si", 0.2618, 0.9684, 0.9941], ["Si", 0.2681, 0.4965, 0.0004], ["Si", 0.7816, 0.9877, 0.0038], ["Si", 0.7849, 0.4653, 0.0052], ["Ge", 0.0007, 0.2665, 0.0012], ["Ge", 0.9836, 0.773, 0.0043], ["Ge", 0.4819, 0.2655, 0.9991], ["Ge", 0.4848, 0.7753, 0.9985], ["O", 0.869, 0.8781, 0.9913], ["Ta", 0.409, 0.133, 0.5654], ["O", 0.4663, 0.3148, 0.7549], ["O", 0.295, 0.7896, 0.5782], ["Al", 0.5786, 0.697, 0.7318], ["Al", 0.8366, 0.6378, 0.69], ["O", 0.5146, 0.1546, 0.5244], ["O", 0.2683, 0.4828, 0.5157], ["O", 0.205, 0.5562, 0.9617], ["O", 0.45, 0.6989, 0.5204], ["O", 0.672, 0.6629, 0.6872], ["Ta", 0.9691, 0.3269, 0.8794], ["O", 0.6249, 0.3228, 0.6847], ["O", 0.9908, 0.9563, 0.7375], ["O", 0.5974, 0.5471, 0.7523], ["Al", 0.8425, 0.1109, 0.6121], ["O", 0.7919, 0.0089, 0.8111], ["Al", 0.4287, 0.3855, 0.9297], ["Al", 0.7833, 0.3769, 0.4889], ["Al", 0.7764, 0.3586, 0.7017], ["O", 0.249, 0.6827, 0.4653], ["Al", 0.8039, 0.6936, 0.8619], ["O", 0.6751, 0.7566, 0.8339], ["O", 0.1835, 0.0169, 0.9579], ["Ta", 0.9543, 0.1045, 0.7061], ["O", 0.1152, 0.7797, 0.7118], ["Al", 0.3424, 0.5398, 0.854], ["O", 0.4584, 0.77, 0.7077], ["O", 0.0269, 0.7604, 0.9519], ["O", 0.1166, 0.8487, 0.8702], ["Al", 0.6276, 0.5959, 0.9371], ["Al", 0.2498, 0.0967, 0.6659], ["O", 0.9888, 0.3587, 0.615], ["O", 0.3752, 0.3709, 0.433], ["O", 0.4884, 0.25, 0.9462], ["O", 0.8659, 0.854, 0.4386], ["Al", 0.726, 0.8678, 0.7992], ["Al", 0.7413, 0.5189, 0.7789], ["O", 0.2656, 0.6798, 0.6675], ["O", 0.8777, 0.8292, 0.7911], ["O", 0.0835, 0.9644, 0.8045], ["O", 0.0762, 0.2088, 0.8775], ["O", 0.695, 0.2568, 0.4693], ["O", 0.5367, 0.7087, 0.9539], ["Al", 0.4388, 0.1631, 0.7787], ["O", 0.8462, 0.6159, 0.7428], ["O", 0.8247, 0.4804, 0.673], ["O", 0.3197, 0.2687, 0.5622], ["O", 0.9626, 0.0197, 0.9136], ["Al", 0.8154, 0.1032, 0.9191], ["O", 0.6513, 0.9464, 0.6662], ["Ta", 0.2971, 0.8132, 0.7066], ["O", 0.2607, 0.86, 0.7602], ["O", 0.3673, 0.477, 0.6992], ["O", 0.7243, 0.5402, 0.9706], ["O", 0.877, 0.556, 0.588], ["O", 0.8828, 0.3714, 0.9891], ["O", 0.8446, 0.252, 0.9064], ["Ta", 0.4986, 0.7916, 0.8291], ["Al", 0.5047, 0.4491, 0.784], ["O", 0.9444, 0.1557, 0.7684], ["Ta", 0.9043, 0.9943, 0.5319], ["O", 0.0444, 0.4979, 0.4683], ["Ta", 0.2335, 0.9893, 0.8331], ["Ta", 0.3516, 0.5545, 0.6451], ["O", 0.7666, 0.0778, 0.5169], ["Al", 0.6365, 0.122, 0.4935], ["O", 0.6276, 0.4603, 0.8191], ["O", 0.1086, 0.1237, 0.6865], ["O", 0.7884, 0.3809, 0.7558], ["O", 0.9369, 0.1485, 0.5708], ["O", 0.8781, 0.7938, 0.6742], ["O", 0.8608, 0.3718, 0.4405], ["O", 0.7093, 0.6036, 0.8911], ["O", 0.0703, 0.9467, 0.5539], ["O", 0.5652, 0.8862, 0.558], ["O", 0.2585, 0.0686, 0.613], ["Al", 0.1098, 0.1079, 0.9203], ["Al", 0.2405, 0.4021, 0.562], ["Al", 0.8674, 0.2796, 0.7888], ["O", 0.3486, 0.2104, 0.6829], ["Ta", 0.6315, 0.9795, 0.7196], ["O", 0.8336, 0.8473, 0.5323], ["O", 0.0422, 0.456, 0.9047], ["O", 0.4831, 0.5494, 0.4688], ["O", 0.5086, 0.0788, 0.7399], ["Al", 0.1435, 0.4026, 0.4921], ["O", 0.2236, 0.0592, 0.8816], ["O", 0.8185, 0.828, 0.8945], ["O", 0.3762, 0.408, 0.9819], ["O", 0.7548, 0.2302, 0.8207], ["O", 0.2062, 0.6109, 0.8666], ["O", 0.6914, 0.0748, 0.8881], ["O", 0.1059, 0.8544, 0.631], ["Al", 0.5963, 0.5305, 0.8643], ["Ta", 0.6105, 0.3207, 0.6147], ["O", 0.8289, 0.5969, 0.8165], ["O", 0.4812, 0.7267, 0.7811], ["O", 0.5803, 0.9447, 0.8153], ["O", 0.9829, 0.0166, 0.4807], ["O", 0.3763, 0.4743, 0.8099], ["O", 0.7504, 0.2338, 0.6212], ["O", 0.2571, 0.4923, 0.6041], ["O", 0.46, 0.3942, 0.6383], ["Al", 0.0349, 0.7614, 0.6664], ["O", 0.7165, 0.7671, 0.6154], ["Al", 0.3494, 0.6043, 0.4947], ["O", 0.3079, 0.0968, 0.7982], ["O", 0.3686, 0.8769, 0.9819], ["O", 0.1779, 0.2736, 0.4654], ["Al", 0.9335, 0.0003, 0.7863], ["O", 0.3895, 0.8748, 0.4426], ["O", 0.6735, 0.6639, 0.5468], ["O", 0.9939, 0.6116, 0.6614], ["O", 0.6638, 0.5064, 0.6147], ["O", 0.5451, 0.4752, 0.9122], ["O", 0.5892, 0.041, 0.4527], ["O", 0.4724, 0.6372, 0.8598], ["O", 0.7045, 0.5062, 0.499], ["O", 0.3444, 0.9814, 0.548], ["O", 0.3513, 0.8665, 0.8415], ["O", 0.4774, 0.6437, 0.6272], ["Al", 0.9192, 0.6819, 0.7834], ["Ta", 0.1949, 0.9198, 0.5889], ["Al", 0.4245, 0.8327, 0.5493], ["Al", 0.1793, 0.5182, 0.9118], ["O", 0.3044, 0.9573, 0.6816], ["O", 0.8544, 0.3735, 0.5358], ["Al", 0.7059, 0.8262, 0.5651], ["O", 0.6559, 0.7319, 0.4615], ["O", 0.3156, 0.4405, 0.8971], ["O", 0.5175, 0.1821, 0.8233], ["Ta", 0.6606, 0.1045, 0.8353], ["Al", 0.6304, 0.6517, 0.6361], ["O", 0.9492, 0.3611, 0.8245], ["Al", 0.1014, 0.8521, 0.76], ["Ta", 0.4509, 0.332, 0.6949], ["O", 0.9647, 0.6902, 0.8702], ["O", 0.8864, 0.2519, 0.6964], ["Ta", 0.7424, 0.5116, 0.5607], ["O", 0.753, 0.0671, 0.9651], ["O", 0.8849, 0.0346, 0.6576], ["O", 0.6648, 0.8323, 0.7488], ["Ta", 0.9778, 0.8449, 0.9061], ["O", 0.7675, 0.0566, 0.7291], ["O", 0.1009, 0.3547, 0.5414], ["O", 0.0738, 0.713, 0.7924], ["Al", 0.9704, 0.3057, 0.5667], ["Al", 0.7875, 0.8907, 0.6433], ["O", 0.0601, 0.2224, 0.955], ["Al", 0.9375, 0.4904, 0.6337], ["O", 0.5145, 0.1791, 0.608], ["Al", 0.5975, 0.6376, 0.4975], ["Al", 0.101, 0.7093, 0.8454], ["O", 0.6317, 0.3648, 0.5614], ["O", 0.796, 0.9686, 0.5937]]}, "definitions": "The barrier for holes is the channel's valence edge less the insulator's, and that for electrons is the insulator's conduction edge less the channel's. By our own rule, the glass's valence edge passes over one filled level for every 20 anions, which in oxides usually puts it 0.2 to 0.7 eV under the highest, and with nitrogen can put it further. Its conduction edge passes over up to as many empty levels that are spread over fewer than ten atoms.", "run_times": ["r²SCAN and HSE06 on the channel's crystal in our DFT code (8 atoms): 227 s on 16 vCPUs (AMD EPYC).", "melt, quench and vibrations of the glass with PET-MAD, 6 runs (112 atoms): 2,034 to 2,178 s each on 4 vCPUs (AMD EPYC).", "r²SCAN relaxation of the glass in our DFT code, 6 runs (112 atoms): 104 to 454 s each on 16 vCPUs (AMD EPYC, Intel Xeon).", "levels of the glass in our DFT code, once with HSE06 and twice with dielectric-dependent PBE0, 6 runs (112 atoms): 170 to 621 s each on 16 vCPUs (AMD EPYC, Intel Xeon).", "melt and quench of the insulator on the channel with PET-MAD, 10 runs (244 atoms): 523 to 1,383 s each on 16 vCPUs (Intel Xeon).", "r²SCAN relaxation of the stack in our DFT code, 10 runs (244 atoms): 176 to 555 s each on 16 vCPUs (AMD EPYC, Intel Xeon)."]}